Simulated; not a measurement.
{"formula": "BeGeSb2", "space_group": "I-42d", "property": "electric field gradients and quadrupole couplings", "method": {"name": "r²SCAN+rVV10", "program": "dft", "known_error": "In our tests on 74 crystals, 83 quadrupole couplings of various elements lay typically 10% from the measured ones, and within 25% four times in five, though small ones can be far off."}, "notes": ["The gradients are for atoms at rest. Vzz is the tensor's principal value of largest size. A coupling is the size of eQVzz/h, for the isotope's tabulated quadrupole moment Q (Stone, IAEA, INDC(NDS)-0833, 2021).", "Spin–orbit coupling is left out, which can move the gradients at and beside Sb. In our tests it moved some heavy elements' by next to nothing, and Bi's in Bi₂Se₃ by over half.", "The remaining notes are on the crystal's structure and ground state.", "With spin–orbit coupling a gap in r²SCAN+rVV10 is usually too narrow, so it needn't be nearer the real one than the gap without."], "caution": "The crystal's structure or ground state is in some doubt; see the notes after the results.", "structure": {"cell": {"a": 5.845, "c": 11.744}, "sites": [["Be", "4a", 0, 0, 0], ["Ge", "4b", 0, 0, 0.5], ["Sb", "8d", 0.22, 0.25, 0.125]], "relaxed_in": "r²SCAN+rVV10", "starting_structure": "a calculated one from the Alexandria database"}, "values": {"sites": {"Be": {"Vzz_1e21_V_per_m2": -0.022, "asymmetry": 0.0, "isotope": "9Be", "quadrupole_coupling_size_MHz": 0.028, "highest_NQR_line_MHz": 0.014}, "Ge": {"Vzz_1e21_V_per_m2": 0.27, "asymmetry": 0.0, "isotope": "73Ge", "quadrupole_coupling_size_MHz": 1.28, "highest_NQR_line_MHz": 0.213}, "Sb": {"Vzz_1e21_V_per_m2": -32.7, "asymmetry": 0.62, "Vzz_axis": "at 32° to its shortest bond (to Be)", "isotope": "121Sb", "quadrupole_coupling_size_MHz": 430, "highest_NQR_line_MHz": 121}}}, "ground_state": {"method": "r²SCAN+rVV10", "program": "dft", "energy_above_hull_meV_per_atom": 15, "magnetic_order": "none"}, "notes_on_the_results": {"notes": ["By Löwdin's projections, Sb's p orbital along the axis of Vzz holds 1.24 electrons, and the two across it 0.98 each on average. These counts move charge from anions to cations, so they compare only between sites with like neighbours, and to about 0.03 electron. In our tests such counts followed large changes of a gradient, but not always those of about 10%.", "The remaining notes are on the crystal's structure and ground state.", "In r²SCAN+rVV10, a gap as narrow as this crystal's is often half the real one, or less."]}, "run_times": {"this_property": ["r²SCAN+rVV10 single point with electric field gradients (8 atoms, 200 k-points): 13 s on 4 vCPUs (AMD EPYC).", "r²SCAN+rVV10 single point (8 atoms, 200 k-points): 17 s on 4 vCPUs (AMD EPYC).", "Together these used 2.0 vCPU-minutes."]}}